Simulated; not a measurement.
{"formula": "PtSeS", "space_group": "P2_1/m", "property": "electronic permittivity and Born charges", "method": {"name": "HSE06 perturbation theory, with the ions held, on the structure from r²SCAN+rVV10", "program": "dft", "known_error": "In our tests of HSE06 on 19 crystals without moments, the electronic permittivity was typically 2% from the measured one, and at worst 35% too low."}, "notes": ["The indices and the reflectance, at normal incidence, hold well below the gap and above the vibrations, and the polarisability is by Clausius and Mossotti's relation. A single permittivity is a mean over directions, and the single index and the reflectance follow from the mean electronic permittivity. The principal indices are listed lowest first, and the birefringence is their spread.", "Tensors have x along a and y in the plane of a and b, and a Born tensor is that of the atom at its site's listed position, with a row for each direction of the field.", "The structure's stability wasn't tested in HSE06.", "The values leave out spin–orbit coupling."], "caution": "Some of these results are doubtful; see the notes after them.", "values": {"electronic_permittivity": 15.1, "refractive_index": 3.88, "principal_refractive_indices": [3.086, 4.209, 4.235], "birefringence": 1.148, "reflectance_below_the_gap": 0.348, "electronic_polarisability_Å3_per_formula_unit": 11.9, "electronic_permittivity_tensor": [[9.53, 0, -0.06], [0, 17.9, 0], [-0.06, 0, 17.7]], "born_charges_e": [{"site": "Pt", "mean": 2.13, "tensor": [[-0.2, 0, -0.01], [0, 3.32, 0], [-0.03, 0, 3.27]]}, {"site": "Se", "mean": -0.66, "tensor": [[0.44, 0, 0.11], [0, -1.17, 0], [0.01, 0, -1.24]]}, {"site": "S", "mean": -1.47, "tensor": [[-0.24, 0, -0.09], [0, -2.15, 0], [0.02, 0, -2.03]]}]}, "structure": {"cell": {"a": 5.269, "b": 3.635, "c": 6.298, "beta": 90.3}, "sites": [["Pt", "2e", 0.0029, 0.25, 0.243], ["Se", "2e", 0.2472, 0.25, 0.5858], ["S", "2e", 0.7664, 0.25, 0.9174]], "relaxed_in": "r²SCAN+rVV10", "starting_structure": "a calculated one from the Alexandria database"}, "ground_state": {"method": "r²SCAN+rVV10", "program": "dft", "energy_above_hull_meV_per_atom": 8, "magnetic_order": "none"}, "notes_on_the_results": {"notes": ["Light that passes straight through the layers has indices of 4.209 and 4.235, which differ by 0.026.", "Where the gap without exact exchange is narrow or closed, as it is here, HSE06's electronic permittivity can be far off.", "The remaining notes are on the crystal's structure and ground state.", "In r²SCAN+rVV10, a gap as narrow as this crystal's is often half the real one, or less."]}, "run_times": {"this_property": ["HSE06 single point (6 atoms, 60 k-points): 18 s on 16 vCPUs (Intel Xeon).", "HSE06 DFPT permittivity and Born charges with their ground state (6 atoms, 60 k-points, 768-point k-mesh for the field's response in a reduced basis, 24-point k-mesh for the exact exchange in that response): 19 min on 32 vCPUs (Intel Xeon).", "Together these used 10 vCPU-hours."]}}